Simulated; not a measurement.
{"formula": "C6H4Ag2N2O5", "space_group": "P2_1/c", "property": "point defect", "of": {"defect": "O vacancy", "site": ["O", "4e", 0.1827, 0.5153, 0.2465]}, "method": {"name": "r²SCAN+rVV10 supercell at one k-point, searched from several starting structures in PBEsol, corrected for its size, and set against HSE06's band edges", "program": "VASP 6.6.1, with our DFT code for the band edges and the permittivity, and pydefect 0.10.1 for the correction", "known_error": "Seven anion vacancies' levels were 0.6 eV from measured ones on average; formation energies were 0.5 eV off for Schottky and Frenkel pairs, nearly all in halides, and a like calculation of neutral oxygen vacancies was 0.8 eV off."}, "notes": ["Charges from +2 to −2 were calculated, in a supercell of 228 atoms whose images lie 12.1 Å apart. There, at one mean-value k-point, away from Γ, VASP relaxed 15 defect structures with PBEsol, and then, with r²SCAN+rVV10, the best at each charge that the defect held. A relaxation stops, often at its first step in the second functional, once it is predicted to gain under 4 meV more in the first or 8 meV in the second, and that gain is counted. One that runs out of steps may have up to 50 meV left. The size correction (after Kumagai and Oba) uses a static permittivity taken as 5.9 to 6.5 by axis. In our DFT code's perturbation theory with r²SCAN a polar vibration is too near zero in frequency to fix the permittivity, and that vibration is taken as real and very soft. Of three sites it is on the one that is lowest at a charge of 0, by 0.38 and 0.44 eV in PBEsol. Its other charges were started only there, and on another site its levels may differ. Of the five sites that O has, only three were calculated.", "The remaining notes are on the crystal's structure and ground state.", "r²SCAN+rVV10 puts Cu's and Ag's filled d levels too high, so such a compound's gap is typically 0.6 to 1.1 eV too narrow, and can close."], "caution": "Some of these results are doubtful; see the notes after them.", "values": {"host_band_gap_eV": 2.9, "stable_charges": [0], "further_charges_may_be_stable": true, "transition_levels": [], "formation_energy_with_fermi_level_at_valence_band_top_eV": {"0": 1.47}, "formation_energy_with_fermi_level_in_mid_gap_eV": 1.47, "growth_for_these_energies": {"chemical_potentials_from_elements_at_0_K_eV": {"O": -2.08}, "in_equilibrium_with": ["the phases into which the crystal would decompose, in its place", "elemental C", "solid CO₂ from the Materials Project", "solid C₃H₃O₃N₃ from the Materials Project"]}}, "structure": {"cell": {"a": 7.328, "b": 15.986, "c": 7.134, "beta": 113.2}, "sites": [["Ag", "4e", 0.0212, 0.1107, 0.4673], ["Ag", "4e", 0.2587, 0.604, 0.8402], ["C", "4e", 0.0412, 0.1891, 0.9873], ["C", "4e", 0.2276, 0.2194, 0.1588], ["C", "4e", 0.352, 0.0697, 0.2712], ["C", "4e", 0.3712, 0.1639, 0.285], ["C", "4e", 0.4225, 0.1697, 0.8276], ["C", "4e", 0.4347, 0.7247, 0.5473], ["O", "4e", 0.0121, 0.1112, 0.9759], ["O", "4e", 0.0681, 0.7423, 0.6337], ["O", "4e", 0.1827, 0.5153, 0.2465], ["O", "4e", 0.2732, 0.0374, 0.3819], ["O", "4e", 0.424, 0.0315, 0.1638], ["N", "4e", 0.255, 0.1981, 0.6834], ["N", "4e", 0.4616, 0.6927, 0.068], ["H", "4e", 0.1632, 0.5072, 0.372], ["H", "4e", 0.3259, 0.5241, 0.2868], ["H", "4e", 0.2993, 0.7031, 0.4263], ["H", "4e", 0.442, 0.1026, 0.8461]], "relaxed_in": "r²SCAN+rVV10", "starting_structure": "a measured one from the Crystallography Open Database"}, "ground_state": {"method": "r²SCAN+rVV10", "program": "our DFT code", "energy_above_hull_meV_per_atom": 235, "magnetic_order": "none"}, "notes_on_the_results": {"notes": ["Aligned by the mean electrostatic potential, HSE06's valence-band top lies 0.83 eV below r²SCAN+rVV10's, and its conduction-band bottom 0.46 eV above r²SCAN+rVV10's, whose gap is 1.61 eV with the supercell's settings. Unless it is said below, a deep level stays put while those edges move, so its depth changes by that edge's shift.", "The defect seems to be neutral at every Fermi level, with no level in the gap.", "At a charge of 0, its 2 nearest H (at first 0.98 Å away) move about 0.5 Å inwards, and two H have formed a bond of 0.76 Å.", "By these energies the crystal can't form from H₂, N₂ and O₂ at 1000 K and 1 bar (−0.71 eV for H, −1.03 eV for N and −1.10 eV for O), so, of the growths that its competing phases allow, the one that needs the least of those gases is taken, whether or not it is the best. These energies put the crystal 235 meV per atom above its competing phases of other formulas, so it is taken as level with them, which narrows the chemical potentials' range or fixes them.", "A separate search, for the crystal's doping limits, found this defect lower, with a formation energy at the valence-band top of −0.42 eV at a charge of +2 and 0.12 eV at +1, though perhaps on another site. So a stable charge or a level may be missing or wrong here.", "No growth is in equilibrium with so unstable a crystal. Its own atoms' chemical potentials are on average 0.24 eV higher than those that are used, and one element's may be many times that, which would shift the formation energies, but not the levels.", "HSE06 often makes so wide a gap too narrow, by a few tenths of an eV or, in the widest, by over 2 eV, so levels may lie further from one edge or both than is given, and one just inside the true gap may be missed. The edges' error also passes into the formation energies of charged states, and of those with a shallow or localised carrier.", "The remaining notes are on the crystal's structure and ground state.", "Its volume ends 7% smaller than in the measured structure from which it began."]}, "run_times": {"this_property": ["Our DFT code, r²SCAN single point, 2 runs (76 atoms): 12 s (16 k-points) and 37 s (60 k-points) on 16 vCPUs (AMD EPYC).", "Our DFT code, r²SCAN single point with band energies, 3 runs (76 atoms): from 24 s (24 k-points, bands at 4 k-points) to 32 s (16 k-points, bands at 49 k-points) on 16 vCPUs (AMD EPYC), summing to 81 s.", "Our DFT code, HSE06 single point with band energies (76 atoms, 12 k-points, bands at 2 k-points): 6.3 min on 32 vCPUs (AMD EPYC).", "Our DFT code, r²SCAN DFPT Γ-point phonons, permittivity and Born charges with their ground state (76 atoms, 20 k-points, further k-points of its own for the field's response): 24 min on 16 vCPUs (AMD EPYC).", "Our DFT code, r²SCAN DFPT Γ-point phonons with their ground state (76 atoms, 84 k-points): 37 min on 16 vCPUs (Intel Xeon).", "pydefect, finite-size charge corrections, 10 runs: 3 to 4 s each on 4 vCPUs (AMD EPYC), summing to 34 s.", "Its runs, timed or not, include those on the perfect crystal, and any on an element, but not those behind its hull of competing phases."]}}